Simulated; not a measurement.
{"formula": "In6MoO12", "space_group": "R-3", "property": "Seebeck coefficient against doping and temperature", "of": {"carriers": "holes"}, "method": {"name": "Boltzmann equation at a constant relaxation time, on r²SCAN's bands with spin–orbit coupling", "program": "The DFT code and BoltzTraP2 26.3.1"}, "notes": ["BoltzTraP2 interpolated the bands from 96 k-points that symmetry leaves distinct, and misses further points near the edges by about 4 meV.", "Each mass is that of one parabolic band with as many holes and the same conductivity or Seebeck coefficient.", "The values without an axis are for grains of all orientations side by side.", "While one sign of carrier conducts, the coefficient depends on how the relaxation time changes with energy, and not on its length. The second set of values has scattering in proportion to the density of states, which in doped crystals missed measurements by more, nearly always falling short, and sometimes had the wrong sign.", "Doping only moves the Fermi level in the static crystal's bands, which is crude at 10²¹ per cm³. Phonon drag and polarons are left out, and whether the crystal can be so doped or so heated isn't calculated.", "The remaining notes are on the crystal's structure and ground state.", "The gap in r²SCAN is typically 20 to 30% too narrow, by our tests."], "caution": "Some of these results are doubtful; see the notes after them.", "structure": {"cell": {"a": 9.508, "c": 8.951}, "sites": [["In", "18f", 0.0336, 0.2497, 0.6445], ["Mo", "3a", 0, 0, 0], ["O", "18f", 0.0172, 0.1768, 0.8814], ["O", "18f", 0.0195, 0.2187, 0.3946]], "relaxed_in": "r²SCAN", "starting_structure": "a calculated one from the Alexandria database"}, "values": {"net_doping_per_cm3": [1e+18, 1e+19, 1e+20, 1e+21], "seebeck_coefficient_microvolt_per_K": {"300 K": [760, 561, 363, 170], "600 K": [843, 645, 447, 252], "900 K": [902, 703, 505, 310]}, "seebeck_coefficient_with_scattering_by_density_of_states_microvolt_per_K": {"300 K": [714, 516, 318, 118], "600 K": [793, 594, 396, 201], "900 K": [862, 664, 466, 272]}, "seebeck_coefficient_by_axis_microvolt_per_K": {"a": {"300 K": [756, 558, 360, 166], "600 K": [841, 643, 445, 251], "900 K": [899, 701, 503, 308]}, "c": {"300 K": [765, 566, 368, 175], "600 K": [846, 648, 450, 255], "900 K": [904, 706, 508, 312]}}, "conductivity_over_relaxation_time_1e18_per_ohm_m_s": {"300 K": [0.0039, 0.039, 0.39, 3.6], "600 K": [0.0025, 0.025, 0.25, 2.3], "900 K": [0.0018, 0.018, 0.18, 1.8]}, "conductivity_over_relaxation_time_by_axis_1e18_per_ohm_m_s": {"a": {"300 K": [0.0036, 0.036, 0.35, 3.2], "600 K": [0.0022, 0.022, 0.22, 2.1], "900 K": [0.0016, 0.016, 0.16, 1.6]}, "c": {"300 K": [0.0046, 0.046, 0.46, 4.3], "600 K": [0.003, 0.03, 0.3, 2.8], "900 K": [0.0023, 0.023, 0.23, 2.2]}}, "fermi_level_below_the_valence_band_top_eV": {"300 K": [-0.17, -0.11, -0.05, 0.02], "600 K": [-0.41, -0.29, -0.17, -0.04], "900 K": [-0.66, -0.48, -0.3, -0.12]}, "conductivity_mass_in_electron_masses": {"300 K": [7.2, 7.2, 7.3, 7.9], "600 K": [11, 11, 11, 12], "900 K": [15, 15, 15, 16]}, "seebeck_mass_in_electron_masses": {"300 K": [7.8, 7.8, 7.8, 7.4], "600 K": [7.5, 7.5, 7.5, 7.5], "900 K": [7.8, 7.9, 7.9, 7.9]}, "highest_power_factor_over_relaxation_time_1e10_W_per_m_K2_s": {"300 K": 10, "600 K": 15, "900 K": 17}, "doping_at_that_power_factor_per_cm3": {"300 K": 9e+20, "600 K": 1e+21, "900 K": 1e+21}, "seebeck_coefficient_at_that_power_factor_microvolt_per_K": {"300 K": 176, "600 K": 252, "900 K": 310}, "gap_of_these_bands_eV": 2.71}, "ground_state": {"method": "r²SCAN", "program": "dft", "energy_above_hull_meV_per_atom": 32, "magnetic_order": "none"}, "notes_on_the_results": {"notes": ["The holes are so heavy that they may hop rather than move in bands, which the calculation assumes.", "The bands have a gap of 2.71 eV, against a gap of 2.72 eV without spin–orbit coupling.", "Within 0.3 eV of their top, the valence bands have maxima at the zone-boundary point k = (0, 1, 0.5) (one valley), at Γ (one valley, 0.07 eV lower), at a point near k = (0.03, 0.68, 0.45) (one valley, 0.10 eV lower), at a point near k = (0, 1, 0.3) (2 valleys, 0.11 eV lower) and further off at other points. Here k is in the reciprocal axes of the conventional cell. Valleys with a barrier of under 15 meV between them count as one.", "The highest power factor is sought among the dopings of 10¹⁷ to 10²¹ per cm³ that give the coefficient the carriers' own sign, and leave the Fermi level within 0.5 eV of the gap. At 600 and 900 K it is still rising at one of those limits."], "on_the_method": {"known_error": "In our only tests with gaps over 1 eV in r²SCAN, on three oxides and TiCoSb, whose gaps reach 2.2 eV, it fell short of all 14 measured coefficients, typically by a third."}}, "run_times": {"this_property": ["r²SCAN+SOC single point with band energies, 3 runs (19 atoms, 54 k-points): from 15 s (bands at 3 k-points) to 37 s (bands at 97 k-points) on 16 vCPUs (AMD EPYC), summing to 77 s.", "BoltzTraP2, band interpolation and Boltzmann transport (19 atoms, 18 bands, 96 irreducible k-points): 6 s on 4 vCPUs (AMD EPYC).", "BoltzTraP2, band interpolation and search for valleys (19 atoms, 18 bands, 96 irreducible k-points): 3 s on 4 vCPUs (AMD EPYC).", "Together these used 21 vCPU-minutes."]}}